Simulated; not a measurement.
{"formula": "UV3O10", "space_group": "P-1", "property": "refractive index and optical absorption", "method": {"name": "r²SCAN+U by independent particles, moved to HSE06's gap, without excitons, local fields, phonons or spin–orbit coupling", "program": "dft", "known_error": "We have no test on magnets, and in our tests on 54 other crystals with direct gaps over 1.2 eV, it missed the refractive index measured below the gap by 3% on average."}, "notes": ["HSE06 can hold up moments and open a false gap in a compound that is really a metal, as many with one d electron or a mixed valence are.", "The onsets share the error of HSE06's gap. In our tests on seven magnetic oxides of Ti or V, HSE06's gap was 0.9 to 2.2 eV wider than the measured one.", "The remaining notes are on the crystal's structure and ground state.", "r²SCAN+U can choose the wrong magnetic order, or give one to a crystal that really has none.", "A U can give moments to a compound with one d electron that really has none, as it does the metal SrVO₃, and VO₂, whose ions really pair.", "With a U, an order of the d orbitals can distort a crystal far more than it really does."], "values": {"refractive_index_at_long_wavelengths": 2.4, "electronic_permittivity": 5.74, "refractive_index_at_589_nm": 2.59, "refractive_index_at_589_nm_by_polarisation": {"at 35° from c": 2.55, "at 8° from b": 2.56, "at 34° from a": 2.66}, "birefringence_at_long_wavelengths": 0.08, "birefringence_at_589_nm": 0.109, "abbe_number": null, "onset_of_direct_absorption_at_1_per_μm_eV": 2.31, "onset_above_band_gap_eV": 0.02, "onset_of_direct_absorption_at_10_per_μm_eV": 3.1, "direct_absorption_at_589_nm_per_μm": 0, "efficiency_of_an_ideal_solar_cell_0.5_μm_thick_by_direct_absorption_percent": 15.7}, "structure": {"cell": {"a": 6.908, "b": 6.949, "c": 8.864, "alpha": 67.01, "beta": 79.17, "gamma": 60.44}, "sites": [["U", "2i", 0.2491, 0.3811, 0.2495], ["V", "2i", 0.2419, 0.1099, 0.8069], ["V", "2i", 0.2531, 0.6631, 0.6957], ["V", "2i", 0.2537, 0.8789, 0.2571], ["O", "2i", 0.0368, 0.1905, 0.2484], ["O", "2i", 0.0436, 0.7959, 0.2387], ["O", "2i", 0.1728, 0.4071, 0.755], ["O", "2i", 0.2413, 0.7628, 0.4929], ["O", "2i", 0.242, 0.2756, 0.4668], ["O", "2i", 0.2568, 0.9974, 0.0057], ["O", "2i", 0.2576, 0.4854, 0.0326], ["O", "2i", 0.3311, 0.8405, 0.7431], ["O", "2i", 0.4558, 0.9708, 0.2484], ["O", "2i", 0.4622, 0.5676, 0.2594]], "relaxed_in": "r²SCAN+U (U = 1 eV on uranium and 1 eV on V)", "starting_structure": "a calculated one from the Materials Project"}, "ground_state": {"method": "r²SCAN+U", "program": "dft", "energy_above_hull_meV_per_atom": 0, "magnetic_order": "antiferromagnetic"}, "notes_on_the_results": {"notes": ["Every transition is moved up by 1.35 eV, which makes the least direct gap 2.30 eV, as in HSE06. That is also its band gap, to within 0.02 eV.", "The transition across r²SCAN+U's least direct gap is weak: its Kane energy 2|p|²/m is 0.06 eV, as a mean over polarisations. That is summed over the 2 transitions within about 0.03 eV of the lowest. The first transition at that point whose mean Kane energy is 1 eV or more lies 1.75 eV higher.", "Some polarisation reaches 1 per μm at 2.30 eV, and at 2.48 eV all of them do, a spread of 0.17 eV. The first polarisation lies at 49° from c and the last at 29° from b, 83° apart.", "Up to 9 eV, the mean ε₂, smoothed, has peaks of 0.90 at 2.5 eV, 1.5 at 3.2 eV and 8.2 at 4.7 eV.", "The mean index rises by 0.1030 from 656 to 486 nm, for an Abbe number of 15.5, which doesn't count, since the crystal absorbs at or near those wavelengths.", "Sunlight (AM1.5G) offers 9.1 mA/cm² above the band gap of 2.29 eV, of which a film 500 nm thick on a mirror, with no reflection at its front, absorbs 8.6. With only the radiative loss of a perfect absorber with that gap, a film's efficiency would be 15.7%. That is as uncertain as the absorption near the edge.", "The shift exceeds the gap that it corrects, so the strength of the absorption near the edge is uncertain. Where that absorption is strong, the index is uncertain too, even at long wavelengths. In a magnet one shift for all transitions is crude, and those within an ion's own shell, which colour many such crystals, are missing. If p, d or f levels of uranium form a band edge, spin–orbit coupling mixes them, which can brighten a weak or forbidden transition, though not one that parity forbids, and can shrink the spread between polarisations. r²SCAN+U misplaces the f levels of uranium, so the transitions from or to them are unreliable.", "The remaining notes are on the crystal's structure and ground state.", "The crystal's relaxation began in space group Fddd with 28 atoms in the primitive cell, and didn't keep that symmetry."]}, "run_times": {"this_property": ["HSE06 single point with band energies (56 atoms, 12 k-points, bands at 12 k-points, spin-polarised): 46 min on 32 vCPUs (AMD EPYC).", "r²SCAN+U single point with independent-particle optics (56 atoms, 72 k-points, 261 empty bands, spin-polarised): 2.8 h on 32 vCPUs (AMD EPYC).", "r²SCAN+U single point with independent-particle optics (56 atoms, 72 k-points, 1 k-point for the optics, 177 empty bands, spin-polarised): 12 min on 16 vCPUs (AMD EPYC).", "Together these used 117 vCPU-hours."]}}